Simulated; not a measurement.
{"formula": "Zr9Mo4Co", "space_group": "P6_3/mmc", "property": "shifts of the vibrations at Γ with pressure", "method": {"name": "harmonic modes at Γ, from force constants by perturbation theory in r²SCAN, in cells with 2% less and more volume, with the shape and atoms relaxed", "program": "The DFT code, with our own scripts for the modes and their slopes", "known_error": "In our only test on a metal, Sb, the slope was nearly twice the measured one, while in 14 insulators without moments, half of 62 measured slopes, all under 10 cm⁻¹ per GPa, were met within 0.4."}, "notes": ["A Grüneisen parameter is −d ln ν/d ln V, and a slope is that times the frequency over the bulk modulus, both at zero pressure and 0 K.", "In our tests, two codes' Grüneisen parameters differed by up to 0.15 for lines above 170 cm⁻¹, and mostly by up to 0.4 for those from 90 to 150, and none under 90 was compared. For a line near 90 cm⁻¹ that pressure softens fast, they were −5.9 and −4.4.", "In our tests on 20 non-magnetic metals in r²SCAN, 1.5 times the k-points along each axis changed the highest line's Grüneisen parameter by 3% or less in 18, and by 10 and 14% in the other two.", "The k-points can move a metal's low modes far: in our tests a denser mesh raised one by half in one metal, and made a large imaginary one real in another.", "The remaining notes are on the crystal's structure and ground state.", "r²SCAN puts the magnetic metals Cr, Fe and Co too low in energy beside many of their compounds, so one that has been made can seem unstable, most of all where that element is among its competing phases."], "caution": "Some of these results are doubtful; see the notes after them.", "values": {"highest_mode_slope_cm-1_per_GPa": 3.2, "highest_mode_gruneisen_parameter": 1.76, "least_gruneisen_parameter_of_modes_from_50_cm-1": -0.4, "modes": [{"frequency_cm-1": 80, "symmetry": "E1g", "allowed_in": "Raman", "gruneisen_parameter": -0.4, "slope_cm-1_per_GPa": -0.2, "kinetic_energy_and_motion": "Zr 98%"}, {"frequency_cm-1": 82, "symmetry": "B1g", "allowed_in": "neither Raman nor infrared", "gruneisen_parameter": 1.3, "slope_cm-1_per_GPa": 0.8, "kinetic_energy_and_motion": "Zr 92%"}, {"frequency_cm-1": 90, "symmetry": "E2u", "allowed_in": "neither Raman nor infrared", "gruneisen_parameter": 0.8, "slope_cm-1_per_GPa": 0.6, "kinetic_energy_and_motion": "Zr 94%"}, {"frequency_cm-1": 94, "symmetry": "E2g", "allowed_in": "Raman", "gruneisen_parameter": 0.7, "slope_cm-1_per_GPa": 0.5, "kinetic_energy_and_motion": "Zr 41%, Mo 40%, Co 19%"}, {"frequency_cm-1": 95, "symmetry": "A2g", "allowed_in": "neither Raman nor infrared", "gruneisen_parameter": 0.4, "slope_cm-1_per_GPa": 0.3, "kinetic_energy_and_motion": "Zr 81%, Mo 19%"}, {"frequency_cm-1": 102, "symmetry": "E1u", "allowed_in": "infrared", "gruneisen_parameter": 1.0, "slope_cm-1_per_GPa": 0.8, "kinetic_energy_and_motion": "Zr 75%, Mo 20%"}, {"frequency_cm-1": 104, "symmetry": "E1g", "allowed_in": "Raman", "gruneisen_parameter": 1.2, "slope_cm-1_per_GPa": 0.9, "kinetic_energy_and_motion": "Zr 77%, Mo 23%"}, {"frequency_cm-1": 105, "symmetry": "A2u", "allowed_in": "infrared", "gruneisen_parameter": 1.4, "slope_cm-1_per_GPa": 1.1, "kinetic_energy_and_motion": "Mo 70%, Zr 29%"}, {"frequency_cm-1": 106, "symmetry": "E2g", "allowed_in": "Raman", "gruneisen_parameter": 1.1, "slope_cm-1_per_GPa": 0.8, "kinetic_energy_and_motion": "Zr 91%"}, {"frequency_cm-1": 108, "symmetry": "E2u", "allowed_in": "neither Raman nor infrared", "gruneisen_parameter": 1.1, "slope_cm-1_per_GPa": 0.8, "kinetic_energy_and_motion": "Zr 90%"}, {"frequency_cm-1": 109, "symmetry": "B1u", "allowed_in": "neither Raman nor infrared", "gruneisen_parameter": 1.9, "slope_cm-1_per_GPa": 1.6, "kinetic_energy_and_motion": "Zr 91%"}, {"frequency_cm-1": 112, "symmetry": "B2g", "allowed_in": "neither Raman nor infrared", "gruneisen_parameter": 0.2, "slope_cm-1_per_GPa": 0.2, "kinetic_energy_and_motion": "Zr 100%"}, {"frequency_cm-1": 114, "symmetry": "E2g", "allowed_in": "Raman", "gruneisen_parameter": 1.2, "slope_cm-1_per_GPa": 1.0, "kinetic_energy_and_motion": "Zr 79%"}, {"frequency_cm-1": 122, "symmetry": "A2u", "allowed_in": "infrared", "gruneisen_parameter": 2.0, "slope_cm-1_per_GPa": 1.9, "kinetic_energy_and_motion": "Zr 78%, Co 19%"}, {"frequency_cm-1": 125, "symmetry": "E2g", "allowed_in": "Raman", "gruneisen_parameter": 2.2, "slope_cm-1_per_GPa": 2.1, "kinetic_energy_and_motion": "Mo 57%, Zr 43%"}, {"frequency_cm-1": 126, "symmetry": "B1g", "allowed_in": "neither Raman nor infrared", "gruneisen_parameter": 1.1, "slope_cm-1_per_GPa": 1.1, "kinetic_energy_and_motion": "Zr 62%, Co 21%, Mo 16%"}, {"frequency_cm-1": 135, "symmetry": "E1u", "allowed_in": "infrared", "gruneisen_parameter": 1.5, "slope_cm-1_per_GPa": 1.5, "kinetic_energy_and_motion": "Co 57%, Zr 38%"}, {"frequency_cm-1": 137, "symmetry": "E1g", "allowed_in": "Raman", "gruneisen_parameter": 1.4, "slope_cm-1_per_GPa": 1.4, "kinetic_energy_and_motion": "Zr 81%, Mo 19%"}, {"frequency_cm-1": 139, "symmetry": "A2g", "allowed_in": "neither Raman nor infrared", "gruneisen_parameter": 1.7, "slope_cm-1_per_GPa": 1.8, "kinetic_energy_and_motion": "Zr 100%"}, {"frequency_cm-1": 142, "symmetry": "E1u", "allowed_in": "infrared", "gruneisen_parameter": 2.1, "slope_cm-1_per_GPa": 2.3, "kinetic_energy_and_motion": "Mo 61%, Zr 29%"}, {"frequency_cm-1": 145, "symmetry": "A1g", "allowed_in": "Raman", "gruneisen_parameter": 1.1, "slope_cm-1_per_GPa": 1.2, "kinetic_energy_and_motion": "Zr 99%"}, {"frequency_cm-1": 149, "symmetry": "B1g", "allowed_in": "neither Raman nor infrared", "gruneisen_parameter": 1.8, "slope_cm-1_per_GPa": 2.0, "kinetic_energy_and_motion": "Zr 88%"}, {"frequency_cm-1": 151, "symmetry": "B1u", "allowed_in": "neither Raman nor infrared", "gruneisen_parameter": 0.8, "slope_cm-1_per_GPa": 0.8, "kinetic_energy_and_motion": "Mo 91%"}, {"frequency_cm-1": 154, "symmetry": "B2u", "allowed_in": "neither Raman nor infrared", "gruneisen_parameter": 1.6, "slope_cm-1_per_GPa": 1.8, "kinetic_energy_and_motion": "Zr 60%, Mo 40%"}, {"frequency_cm-1": 159, "symmetry": "E1u", "allowed_in": "infrared", "gruneisen_parameter": 1.4, "slope_cm-1_per_GPa": 1.7, "kinetic_energy_and_motion": "Zr 65%, Mo 34%"}, {"frequency_cm-1": 160, "symmetry": "E2u", "allowed_in": "neither Raman nor infrared", "gruneisen_parameter": 1.0, "slope_cm-1_per_GPa": 1.2, "kinetic_energy_and_motion": "Mo 53%, Zr 47%"}, {"frequency_cm-1": 164, "symmetry": "E2g", "allowed_in": "Raman", "gruneisen_parameter": 1.5, "slope_cm-1_per_GPa": 1.9, "kinetic_energy_and_motion": "Co 47%, Zr 44%"}, {"frequency_cm-1": 164, "symmetry": "B2u", "allowed_in": "neither Raman nor infrared", "gruneisen_parameter": 1.7, "slope_cm-1_per_GPa": 2.0, "kinetic_energy_and_motion": "Zr 61%, Mo 39%"}, {"frequency_cm-1": 166, "symmetry": "A2g", "allowed_in": "neither Raman nor infrared", "gruneisen_parameter": 0.9, "slope_cm-1_per_GPa": 1.2, "kinetic_energy_and_motion": "Mo 81%, Zr 19%"}, {"frequency_cm-1": 170, "symmetry": "E2u", "allowed_in": "neither Raman nor infrared", "gruneisen_parameter": 1.04, "slope_cm-1_per_GPa": 1.3, "kinetic_energy_and_motion": "Zr 54%, Mo 46%"}, {"frequency_cm-1": 170, "symmetry": "B2u", "allowed_in": "neither Raman nor infrared", "gruneisen_parameter": 1.37, "slope_cm-1_per_GPa": 1.7, "kinetic_energy_and_motion": "Zr 76%, Mo 24%"}, {"frequency_cm-1": 170, "symmetry": "E1u", "allowed_in": "infrared", "gruneisen_parameter": 1.57, "slope_cm-1_per_GPa": 2.0, "kinetic_energy_and_motion": "Zr 56%, Mo 41%"}, {"frequency_cm-1": 171, "symmetry": "E2u", "allowed_in": "neither Raman nor infrared", "gruneisen_parameter": 0.99, "slope_cm-1_per_GPa": 1.3, "kinetic_energy_and_motion": "Zr 93%"}, {"frequency_cm-1": 174, "symmetry": "E1g", "allowed_in": "Raman", "gruneisen_parameter": 1.75, "slope_cm-1_per_GPa": 2.2, "kinetic_energy_and_motion": "Mo 54%, Zr 46%"}, {"frequency_cm-1": 176, "symmetry": "A1u", "allowed_in": "neither Raman nor infrared", "gruneisen_parameter": 1.15, "slope_cm-1_per_GPa": 1.5, "kinetic_energy_and_motion": "Zr 100%"}, {"frequency_cm-1": 180, "symmetry": "A2u", "allowed_in": "infrared", "gruneisen_parameter": 1.37, "slope_cm-1_per_GPa": 1.8, "kinetic_energy_and_motion": "Zr 96%"}, {"frequency_cm-1": 181, "symmetry": "A1g", "allowed_in": "Raman", "gruneisen_parameter": 1.58, "slope_cm-1_per_GPa": 2.1, "kinetic_energy_and_motion": "Zr 100%"}, {"frequency_cm-1": 184, "symmetry": "E1u", "allowed_in": "infrared", "gruneisen_parameter": 0.95, "slope_cm-1_per_GPa": 1.3, "kinetic_energy_and_motion": "Zr 84%"}, {"frequency_cm-1": 189, "symmetry": "E2g", "allowed_in": "Raman", "gruneisen_parameter": 1.49, "slope_cm-1_per_GPa": 2.1, "kinetic_energy_and_motion": "Zr 99%"}, {"frequency_cm-1": 190, "symmetry": "B1g", "allowed_in": "neither Raman nor infrared", "gruneisen_parameter": 1.46, "slope_cm-1_per_GPa": 2.1, "kinetic_energy_and_motion": "Mo 65%, Zr 21%"}, {"frequency_cm-1": 192, "symmetry": "B1u", "allowed_in": "neither Raman nor infrared", "gruneisen_parameter": 1.61, "slope_cm-1_per_GPa": 2.3, "kinetic_energy_and_motion": "Zr 100%"}, {"frequency_cm-1": 193, "symmetry": "E1u", "allowed_in": "infrared", "gruneisen_parameter": 1.93, "slope_cm-1_per_GPa": 2.8, "kinetic_energy_and_motion": "Zr 53%, Mo 35%"}, {"frequency_cm-1": 195, "symmetry": "B2u", "allowed_in": "neither Raman nor infrared", "gruneisen_parameter": 1.44, "slope_cm-1_per_GPa": 2.1, "kinetic_energy_and_motion": "Zr 98%"}, {"frequency_cm-1": 196, "symmetry": "A2u", "allowed_in": "infrared", "gruneisen_parameter": 2.45, "slope_cm-1_per_GPa": 3.6, "kinetic_energy_and_motion": "Mo 92%"}, {"frequency_cm-1": 196, "symmetry": "E2g", "allowed_in": "Raman", "gruneisen_parameter": 1.52, "slope_cm-1_per_GPa": 2.2, "kinetic_energy_and_motion": "Mo 80%, Zr 20%"}, {"frequency_cm-1": 197, "symmetry": "E1g", "allowed_in": "Raman", "gruneisen_parameter": 1.53, "slope_cm-1_per_GPa": 2.2, "kinetic_energy_and_motion": "Zr 98%"}, {"frequency_cm-1": 202, "symmetry": "E2g", "allowed_in": "Raman", "gruneisen_parameter": 1.37, "slope_cm-1_per_GPa": 2.0, "kinetic_energy_and_motion": "Zr 83%, Co 16%"}, {"frequency_cm-1": 208, "symmetry": "A1g", "allowed_in": "Raman", "gruneisen_parameter": 1.78, "slope_cm-1_per_GPa": 2.8, "kinetic_energy_and_motion": "Zr 99%"}, {"frequency_cm-1": 210, "symmetry": "B1g", "allowed_in": "neither Raman nor infrared", "gruneisen_parameter": 1.89, "slope_cm-1_per_GPa": 3.0, "kinetic_energy_and_motion": "Co 61%, Zr 37%"}, {"frequency_cm-1": 213, "symmetry": "A2u", "allowed_in": "infrared", "gruneisen_parameter": 1.54, "slope_cm-1_per_GPa": 2.4, "kinetic_energy_and_motion": "Co 74%, Zr 25%"}, {"frequency_cm-1": 213, "symmetry": "E1u", "allowed_in": "infrared", "gruneisen_parameter": 1.49, "slope_cm-1_per_GPa": 2.4, "kinetic_energy_and_motion": "Mo 65%, Zr 35%"}, {"frequency_cm-1": 219, "symmetry": "E2u", "allowed_in": "neither Raman nor infrared", "gruneisen_parameter": 1.8, "slope_cm-1_per_GPa": 2.9, "kinetic_energy_and_motion": "Mo 78%, Zr 22%"}, {"frequency_cm-1": 221, "symmetry": "A1g", "allowed_in": "Raman", "gruneisen_parameter": 1.6, "slope_cm-1_per_GPa": 2.6, "kinetic_energy_and_motion": "Mo 99%"}, {"frequency_cm-1": 245, "symmetry": "B2u", "allowed_in": "neither Raman nor infrared", "gruneisen_parameter": 1.76, "slope_cm-1_per_GPa": 3.2, "kinetic_energy_and_motion": "Mo 95%"}], "bulk_modulus_GPa": 135, "percent_change_of_axes_for_1_percent_of_volume": {"a": 0.34, "c": 0.32}}, "structure": {"cell": {"a": 8.804, "c": 8.382}, "sites": [["Zr", "6h", 0.5425, 0.085, 0.25], ["Zr", "12k", 0.2012, 0.4024, 0.0589], ["Mo", "2a", 0, 0, 0], ["Mo", "6h", 0.8902, 0.7804, 0.25], ["Co", "2c", "1/3", "2/3", 0.25]], "relaxed_in": "r²SCAN", "starting_structure": "a calculated one from the Materials Project"}, "ground_state": {"method": "r²SCAN", "program": "dft", "energy_above_hull_meV_per_atom": 6, "magnetic_order": "none"}, "notes_on_the_results": {"notes": ["If it's really a metal, free electrons largely hide the infrared lines.", "A separate calculation of its harmonic spectrum, by frozen waves, found no imaginary mode at its own wavevectors."]}, "run_times": {"this_property": ["r²SCAN relaxation in a fixed cell, 5 runs (28 atoms, 6×6×6 k-mesh): from 26 s (1 step) to 44 s (3 steps) on 16 vCPUs, summing to 2.9 min.", "r²SCAN DFPT Γ-point phonons with their ground state (28 atoms, 6×6×6 k-mesh): 3.9 h on 16 vCPUs (Intel Xeon).", "r²SCAN DFPT Γ-point phonons with their ground state, 2 runs (28 atoms, 6×6×6 k-mesh): 2.6 to 3.0 h each on 32 vCPUs (Intel Xeon).", "Together these used 243 vCPU-hours."]}}